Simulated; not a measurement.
{"formula": "NbFe8Al3", "space_group": "P3m1", "property": "Bader charges", "method": {"name": "r²SCAN, with Bader's analysis of the density", "program": "our DFT code", "known_error": "In our tests on over 100 crystals, our DFT code's and VASP's mean charges of an element differed by 0.01 e in the median, and by about 0.3 e at most, in perchlorates, where our DFT code's match a calculation with all the electrons."}, "notes": ["Sites are numbered by element in the order of the structure's list, and are given only where an element's atoms differ by 0.05 e or more.", "A Bader charge is not an oxidation state: in a salt it's usually smaller, and in an alloy it also counts how the atoms share the space.", "Our own script averages the atoms' charges, and gives any maximum of the density on a bond between two like atoms of a non-metal or metalloid to those atoms.", "Electrons between the atoms, as in an electride, count as an atom's unless the density has a maximum there.", "The remaining notes are on the crystal's structure and ground state.", "r²SCAN puts the magnetic metals Cr, Fe and Co too low in energy beside many of their compounds, so one that has been made can seem unstable, most of all where that element is among its competing phases.", "r²SCAN can give a metal moments that are too large, or that the real one lacks, and can choose the wrong order."], "structure": {"cell": {"a": 4.801, "c": 7.77}, "sites": [["Nb", "1a", 0, 0, 0], ["Fe", "1b", "1/3", "2/3", 0.065], ["Fe", "1b", "1/3", "2/3", 0.567], ["Fe", "3d", 0.165, 0.835, 0.3162], ["Fe", "3d", 0.5021, 0.4979, 0.8136], ["Al", "1a", 0, 0, 0.6222], ["Al", "1c", "2/3", "1/3", 0.1291], ["Al", "1c", "2/3", "1/3", 0.5045]], "relaxed_in": "r²SCAN", "starting_structure": "a calculated one from the Alexandria database"}, "values": {"mean_charges_e": {"Nb": 0.93, "Fe": -0.51, "Al": 1.06}, "charges_of_unlike_sites_e": {"Fe1": -0.42, "Fe2": -0.53, "Fe3": -0.54, "Fe4": -0.51}, "mean_basin_volumes_Å3": {"Nb": 14.7, "Fe": 13.7, "Al": 10.4}}, "ground_state": {"method": "r²SCAN", "program": "our DFT code", "energy_above_hull_meV_per_atom": 125, "magnetic_order": "ferrimagnetic"}, "run_times": {"this_property": ["Our DFT code, r²SCAN single point with Bader charges (12 atoms, 800 k-points, spin-polarised): 37 s on 16 vCPUs (AMD EPYC)."]}}